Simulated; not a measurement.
{"formula": "Pt8InGa2", "space_group": "C2/m", "property": "Bader charges", "method": {"name": "r²SCAN, with Bader's analysis of the density", "program": "our DFT code", "known_error": "In our tests on over 100 crystals, our DFT code's and VASP's mean charges of an element differed by 0.01 e in the median, and by about 0.3 e at most, in perchlorates, where our DFT code's match a calculation with all the electrons."}, "notes": ["Sites are numbered by element in the order of the structure's list, and are given only where an element's atoms differ by 0.05 e or more.", "A Bader charge is not an oxidation state: in a salt it's usually smaller, and in an alloy it also counts how the atoms share the space.", "Our own script averages the atoms' charges, and gives any maximum of the density on a bond between two like atoms of a non-metal or metalloid to those atoms.", "Electrons between the atoms, as in an electride, count as an atom's unless the density has a maximum there.", "The values leave out spin–orbit coupling."], "values": {"mean_charges_e": {"Pt": -0.38, "In": 1.07, "Ga": 0.97}, "charges_of_unlike_sites_e": {"Pt1": -0.32, "Pt2": -0.38, "Pt3": -0.47, "Pt4": -0.34}, "mean_basin_volumes_Å3": {"Pt": 17.3, "In": 13.5, "Ga": 10.0}}, "structure": {"cell": {"a": 14.319, "b": 3.965, "c": 6.38, "beta": 108.71}, "sites": [["Pt", "4i", 0.0957, 0, 0.4729], ["Pt", "4i", 0.1781, 0, 0.934], ["Pt", "4i", 0.3413, 0, 0.7576], ["Pt", "4i", 0.4577, 0, 0.2714], ["In", "2a", 0, 0, 0], ["Ga", "4i", 0.2854, 0, 0.3354]], "relaxed_in": "r²SCAN", "starting_structure": "a calculated one from the Alexandria database"}, "ground_state": {"method": "r²SCAN", "program": "our DFT code", "energy_above_hull_meV_per_atom": 80, "magnetic_order": "none"}, "run_times": {"this_property": ["Our DFT code, r²SCAN single point with Bader charges (11 atoms, 560 k-points): 23 s on 16 vCPUs (AMD EPYC)."]}}